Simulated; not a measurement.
{"formula": "C14H12Br2S3", "space_group": "P2_12_12", "property": "relaxed structure and formation energy", "method": {"name": "r²SCAN+rVV10", "program": "dft", "known_error": "On molecular and organic crystals with hydrogen in our tests, none with a Hubbard U, it put 14 formation energies 0.1 eV per atom below their measured enthalpies, and made volumes 5% too small, on average. Its competing phases and elements may have used any of our builds. Put on one zero, their energies agreed within 0.13 meV per atom in nine of ten, but about one magnetic run in fifty ended in another state."}, "notes": ["The hull is built from a list of measured and predicted phases of these elements, in the same method. Most of those were relaxed by a learned potential and then loosely by DFT, which in a few left the potential's cell as it was.", "The formation energy leaves out zero-point energy, which matters with so much hydrogen.", "The cohesive energy is relative to free atoms, and not to free molecules.", "An organic compound can lie far above the hull and still keep, since its bonds change only over high barriers.", "The groups are judged by their atoms' distances, and leave out bonds to metals.", "A label such as C1 counts that element's sites, in the structure's order.", "The formation energy is relative to graphite, H₂ molecules, orthorhombic S₈ and solid Br₂.", "Our list of phases has no other structure of this formula, so none was compared.", "In a crystal of molecules, the gap in r²SCAN+rVV10 was typically 35 to 45% narrower than by G₀W₀ in our tests."], "values": {"formation_energy_eV_per_atom": -0.001, "energy_above_hull_meV_per_atom": 143, "cohesive_energy_eV_per_atom": 4.78, "band_gap_eV": 3.64, "gap_is_direct": false, "least_direct_gap_eV": 3.66, "density_g_per_cm3": 1.9, "volume_Å3_per_atom": 12.32, "magnetic_order": "none", "covalent_groups_of_non_metals_per_formula_unit": {"C14H12Br2S3": 1}, "dimensions_of_bonding": 0, "is_polar": false, "nearest_neighbours_Å": {"C–H": 1.08, "C–C": 1.39, "C–S": 1.84, "C–Br": 1.91, "S–S": 2.04}, "neighbours": {"C1": "2 H at 1.09 Å (109° apart), 1 C at 1.48 Å and 1 S at 1.84 Å (C–C–S 114°)", "C2": "3 C (2 at 1.40 and 1 at 1.48 Å)", "C3, C5, C6 and C7": "1 H at 1.08 to 1.09 Å and 2 C at 1.39 to 1.40 Å (C–C–C 119 to 122°)", "C4": "2 C at 1.39 and 1.40 Å (122° apart) and 1 Br at 1.91 Å", "H1, H2, H3, H4, H5 and H6": "1 C at 1.08 to 1.09 Å", "S1": "2 S at 2.04 Å (108° apart)", "S2": "1 C at 1.84 Å and 1 S at 2.04 Å (C–S–S 104°)", "Br": "1 C at 1.91 Å"}, "lowest_mixture_of_other_formulas": [{"formula": "C", "share_of_atoms": 0.403}, {"formula": "H3SBr", "space_group": "R3m", "share_of_atoms": 0.323, "formation_energy_eV_per_atom": -0.253, "structure_is_from": "OQMD"}, {"formula": "CH4", "space_group": "I-43m", "share_of_atoms": 0.242, "formation_energy_eV_per_atom": -0.258, "structure_is_from": "the Materials Project"}, {"formula": "S", "share_of_atoms": 0.032}], "energy_above_that_mixture_meV_per_atom": 143}, "structure": {"cell": {"a": 12.563, "b": 13.028, "c": 4.665}, "sites": [["C", "4c", 0.0854, 0.1635, 0.1629], ["C", "4c", 0.1691, 0.1843, 0.9457], ["C", "4c", 0.1725, 0.7138, 0.4715], ["C", "4c", 0.1772, 0.2758, 0.7916], ["C", "4c", 0.1779, 0.6217, 0.3218], ["C", "4c", 0.2438, 0.1077, 0.8843], ["C", "4c", 0.245, 0.7918, 0.4143], ["H", "4c", 0.0621, 0.2319, 0.2826], ["H", "4c", 0.1115, 0.1047, 0.314], ["H", "4c", 0.1123, 0.7258, 0.6342], ["H", "4c", 0.1212, 0.561, 0.3659], ["H", "4c", 0.2406, 0.8642, 0.5284], ["H", "4c", 0.24, 0.0366, 1.005], ["S", "2a", 0, 0, 0.749], ["S", "4c", 0.0417, 0.8802, 0.0077], ["Br", "4c", 0.0778, 0.3839, 0.8621]], "relaxed_in": "r²SCAN+rVV10", "before_relaxation": {"source": "a measured one from the Crystallography Open Database", "space_group": "P2_12_12", "cell": {"a": 12.771, "b": 13.03, "c": 4.763}, "sites": [["C", "4c", 0.0887, 0.1583, 0.1526], ["C", "4c", 0.1707, 0.1822, 0.938], ["C", "4c", 0.175, 0.7175, 0.4693], ["C", "4c", 0.1778, 0.275, 0.7946], ["C", "4c", 0.1784, 0.6239, 0.3296], ["C", "4c", 0.2471, 0.1057, 0.8676], ["C", "4c", 0.247, 0.793, 0.4058], ["H", "4c", 0.0779, 0.2196, 0.2718], ["H", "4c", 0.1147, 0.1024, 0.275], ["H", "4c", 0.1232, 0.7294, 0.6086], ["H", "4c", 0.1282, 0.5724, 0.3722], ["H", "4c", 0.2446, 0.8572, 0.5002], ["H", "4c", 0.2456, 0.0412, 0.9605], ["S", "2a", 0, 0, 0.7464], ["S", "4c", 0.0373, 0.8802, 0.0036], ["Br", "4c", 0.0775, 0.3804, 0.8699]]}}, "measured": ["Measured at 150 K: a = 12.771 Å, b = 13.030 Å and c = 4.763 Å (Singh et al., Acta Crystallographica E, 2009; COD 2220894). The relaxed volume is 3.7% smaller. In the measured cell, the relaxed fractional coordinates put every atom but H within 0.10 Å of its measured place, and every H within 0.27 Å. A measured place of H is often rough, above all where it was found with X-rays, which hardly see H and put it too near the atom that it is bonded to."], "notes_on_the_results": {"notes": ["DFT reaches this structure both by itself and after a learned potential has taken the relaxation's first steps. No distortion of lower symmetry was looked for, except any that an order of spins or orbitals brings, so the crystal may be unstable against one.", "The strongest bonds, judged by their lengths, form separate C₁₄H₁₂S₃Br₂ groups, and the shortest contact between those is H–H at 2.79 Å. Between atoms other than H it is C–C at 3.35 Å.", "No moments survive from a start with parallel spins.", "The band gap is indirect, from Γ to the zone-boundary point k = (0.5, 0.5, 0). The least direct gap lies at the zone-boundary point k = (0.5, 0.5, 0). Here k is in the reciprocal axes of the conventional cell."]}, "run_times": {"relaxation_and_ground_state": ["The learned potential PET-MAD, first guess at the structure, which DFT may not use (62 atoms): 19 s on 4 vCPUs (Intel Xeon).", "r²SCAN+rVV10 single point, 2 runs (62 atoms, 12 k-points, spin-polarised): 20 to 23 s each on 16 vCPUs (Intel Xeon).", "r²SCAN+rVV10 relaxation, 4 runs (62 atoms): from 22 s (8 k-points, 8 steps) to 40 s (12 k-points, 11 steps) on 16 vCPUs (Intel Xeon), summing to 2.2 min.", "r²SCAN+rVV10 single point with band energies, 3 runs (62 atoms, 12 k-points): from 26 s (bands at 10 k-points) to 44 s (bands at 45 k-points) on 16 vCPUs (Intel Xeon), summing to 1.8 min.", "Together these used 77 vCPU-minutes."]}}